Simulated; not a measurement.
{"material": "amorphous Y₆₂Mg₃₈ oxide", "family": "amorphous high-κ oxides", "design": {"base": "Y", "second": "Mg", "second_percent": 38, "third": null, "third_percent": 0, "fourth": null, "fourth_percent": 0, "nitrogen": 0}, "nominal_atomic_percent": {"Mg": 16.45, "O": 56.71, "Y": 26.84}, "method": "One cell of this glass, which learned potentials quenched from the melt and DFT then relaxed. One cell's values scatter about the glass's. Springs kept the hot anions from pairing. So fast a quench leaves more disorder than a real glass has, and the composition may really crystallise or unmix. VASP then calculated the cells in r²SCAN+rVV10 at one k-point, without spin. A cell counts as relaxed if no force is over 0.15 eV/Å. A learned potential proposes how the ions follow a strain or a field, and directions in which it slides are pinned. That can leave one cell's modulus a fifth too high. The moduli are Voigt's averages, an upper bound. Neighbours are counted within 1.32 times the cation's usual distance to its three nearest anions, and their means are over the cations. The mean bond length averages each kind of bond's median. The formation energy is from the elements' crystals and molecules, whose runs had their own cutoff and k-meshes, with no correction. The electrons' responses are plain r²SCAN's. The spectrum is of independent electrons on a finer mesh, with the empty bands raised by HSE06's shift. Tauc's line is fitted where α is 30,000 to 200,000 per cm, and no gap is given where it ends well below the cells' lowest transitions. The index is at 633 nm, from ε∞ in a finite field, with that spectrum's dispersion.", "check_against_measurements": {"summary": "Against measurements on dense films and bulk glasses of oxides and oxynitrides, this method's mean error, and its root-mean-square error in a change, were: density 1% low and 5% (45 cases); Young's modulus 18% low and 21% (29 cases); index 1% high and 3% (34 cases); dielectric constant κ 3% low and 37% (76 cases); Tauc gap 13% low and 23% (31 cases, and 1 with no value). Over amorphous materials of all sorts, they were 1% high and 2% for 50 bond lengths, and 1% high and 13% for 53 coordination numbers. No formation energy or thermal conductivity was compared.", "properties": {"density": {"bar": "met", "least_change_taken_as_resolved": "12%"}, "Young's modulus": {"bar": "missed, with an error in a change of 21% (23% among films), against a bar of 11% and 64% for predicting no change", "least_change_taken_as_resolved": "26%"}, "refractive index": {"bar": "missed, with an error in a change of 4.1% among films, against a bar of 3.5% and 19% for predicting no change", "least_change_taken_as_resolved": "7%"}, "dielectric constant κ": {"bar": "missed, with an error in a change of 37% (45% among films), against a bar of 15% and 90% for predicting no change", "least_change_taken_as_resolved": "57%"}, "Tauc gap": {"bar": "missed, with an error in a change of 23%, against a bar of 9% and 39% for predicting no change", "least_change_taken_as_resolved": "26%"}, "mean bond length": {"bar": "missed, with an error in a change of 2.7% among films, against a bar of 2% and 22% for predicting no change", "least_change_taken_as_resolved": "4%"}, "mean coordination number": {"bar": "missed, with an error in a change of 13% (15% among films), against a bar of 10% and 69% for predicting no change", "least_change_taken_as_resolved": "17%"}}}, "atoms_in_the_cell": {"Mg": 16, "O": 55, "Y": 26}, "density_g_per_cm3": 4.409, "youngs_modulus_gpa": 92.346, "mean_coordination": 5.357, "mean_bond_length_angstrom": 2.18, "formation_energy_ev_per_atom": -3.441, "bulk_modulus_gpa": 99.258, "shear_modulus_gpa": 34.331, "failures": [], "structure_from_the_learned_potential": {"cubic_cell_side_angstrom": 11.053, "positions_angstrom": {"Mg": [[1.046, 3.931, 0.922], [9.898, 0.095, 9.144], [0.769, 7.25, 2.735], [6.337, 7.266, 6.841], [7.426, 1.993, 9.488], [9.901, 2.521, 7.236], [8.203, 4.596, 6.753], [10.88, 5.808, 5.639], [7.292, 9.477, 9.45], [2.118, 6.055, 10.658], [7.586, 6.612, 9.229], [8.971, 8.986, 6.943], [3.816, 8.483, 1.96], [8.366, 4.028, 10.992], [9.569, 9.627, 0.859], [4.202, 7.336, 5.046]], "O": [[10.759, 10.79, 10.872], [7.062, 0.795, 4.069], [2.704, 10.172, 1.822], [3.863, 5.353, 9.823], [5.134, 5.992, 2.3], [7.963, 0.163, 8.879], [2.932, 0.558, 7.697], [3.11, 7.748, 0.287], [1.762, 9.418, 6.2], [4.001, 5.364, 4.889], [5.656, 9.134, 2.336], [3.391, 3.734, 1.489], [11.04, 1.588, 8.498], [5.798, 3.106, 5.879], [5.688, 1.78, 8.48], [6.558, 3.774, 10.214], [9.052, 5.539, 9.888], [5.308, 1.175, 0.773], [2.688, 0.858, 10.555], [4.423, 7.495, 7.154], [1.166, 2.17, 1.762], [1.208, 4.088, 10.005], [5.41, 11.048, 6.275], [8.072, 2.95, 7.836], [9.4, 0.998, 6.195], [6.831, 5.603, 7.654], [8.429, 6.537, 2.205], [10.168, 4.361, 6.783], [2.485, 8.936, 8.953], [10.051, 4.214, 1.02], [8.32, 8.46, 10.978], [8.883, 11.044, 1.978], [0.48, 6.964, 9.782], [0.419, 0.08, 4.431], [3.082, 1.169, 3.973], [5.313, 9.533, 9.381], [11.044, 8.455, 1.412], [4.1, 9.276, 4.903], [7.089, 3.711, 2.42], [9.867, 2.3, 3.297], [1.432, 4.419, 4.235], [1.239, 5.82, 1.4], [1.225, 6.015, 7.085], [8.41, 2.072, 0.127], [8.296, 9.407, 5.05], [6.119, 6.691, 10.568], [6.302, 7.297, 4.862], [10.498, 9.798, 7.87], [10.5, 6.302, 3.8], [9.883, 7.346, 6.359], [3.482, 3.367, 7.653], [8.103, 5.094, 4.867], [7.553, 8.213, 8.025], [1.513, 2.354, 6.175], [2.589, 7.624, 3.392]], "Y": [[9.223, 4.408, 3.047], [10.076, 6.619, 0.518], [0.833, 8.107, 7.741], [1.645, 9.541, 11.006], [0.996, 2.266, 4.018], [10.25, 1.517, 1.088], [6.06, 4.786, 4.19], [7.142, 1.302, 6.636], [4.703, 0.449, 9.816], [9.25, 0.224, 4.171], [0.663, 0.232, 6.688], [3.254, 1.395, 1.646], [4.331, 7.53, 9.485], [10.878, 5.141, 8.729], [2.007, 2.248, 8.957], [6.744, 7.566, 1.362], [2.441, 4.538, 6.185], [2.956, 5.387, 2.889], [7.082, 1.532, 1.947], [3.973, 1.705, 6.073], [3.812, 9.638, 7.129], [6.12, 9.831, 4.377], [8.608, 7.277, 4.457], [2.256, 9.961, 4.006], [5.124, 4.714, 0.456], [5.498, 3.982, 8.246]]}}, "structure_relaxed_by_dft": {"cubic_cell_side_angstrom": 11.048, "positions_angstrom": {"Mg": [[0.81, 4.032, 0.836], [9.907, 0.093, 9.167], [0.746, 7.148, 2.708], [6.285, 7.254, 6.819], [7.407, 1.939, 9.529], [9.809, 2.542, 7.283], [8.12, 4.579, 6.634], [10.964, 5.753, 5.579], [7.305, 9.448, 9.401], [2.066, 6.134, 10.694], [7.545, 6.564, 9.137], [8.983, 8.956, 6.891], [3.827, 8.348, 1.983], [8.325, 4.018, 11.033], [9.604, 9.65, 0.882], [4.318, 7.33, 4.921]], "O": [[10.789, 10.801, 10.887], [7.042, 0.909, 3.973], [2.707, 10.174, 1.835], [3.792, 5.31, 10.063], [4.932, 6.373, 2.121], [7.979, 0.146, 8.835], [2.956, 0.508, 7.8], [3.06, 7.816, 0.252], [1.72, 9.447, 6.191], [4.175, 5.346, 4.862], [5.626, 9.271, 2.299], [4.197, 3.57, 2.276], [11.003, 1.602, 8.492], [5.746, 2.948, 5.9], [5.684, 1.672, 8.509], [6.553, 3.709, 10.239], [8.991, 5.521, 9.836], [5.332, 1.084, 0.671], [2.652, 0.948, 10.619], [4.357, 7.403, 7.145], [1.321, 2.408, 1.776], [1.099, 4.077, 9.964], [5.399, 10.97, 6.288], [7.957, 2.954, 7.816], [9.39, 1.026, 6.207], [6.78, 5.575, 7.603], [8.351, 6.672, 2.19], [10.08, 4.361, 6.719], [2.487, 8.92, 8.926], [9.967, 4.382, 1.017], [8.36, 8.507, 10.944], [8.938, 0.037, 1.967], [0.428, 6.977, 9.779], [0.41, 0.164, 4.412], [3.067, 1.116, 4.034], [5.332, 9.444, 9.395], [0.0, 8.419, 1.409], [4.06, 9.266, 4.859], [7.169, 3.719, 2.151], [9.95, 2.377, 3.261], [1.477, 4.526, 4.409], [1.39, 5.734, 1.44], [1.23, 6.007, 7.108], [8.557, 2.054, 0.064], [8.372, 9.477, 4.999], [6.154, 6.666, 10.526], [6.332, 7.623, 4.914], [10.475, 9.799, 7.864], [10.421, 6.225, 3.761], [9.899, 7.306, 6.314], [3.529, 3.369, 7.737], [7.826, 5.037, 4.75], [7.561, 8.186, 7.974], [1.612, 2.362, 6.223], [2.534, 7.578, 3.428]], "Y": [[9.158, 4.453, 3.036], [9.894, 6.734, 0.439], [0.815, 8.111, 7.728], [1.665, 9.545, 11.017], [1.062, 2.346, 4.062], [10.359, 1.524, 1.108], [5.906, 4.164, 4.065], [7.138, 1.159, 6.739], [4.586, 0.353, 9.764], [9.239, 0.32, 4.159], [0.62, 0.261, 6.674], [3.358, 1.364, 1.727], [4.304, 7.475, 9.499], [10.814, 5.171, 8.674], [1.981, 2.269, 8.96], [6.682, 7.698, 1.313], [2.62, 4.654, 6.274], [3.007, 5.338, 2.935], [7.109, 1.472, 1.806], [3.921, 1.639, 6.147], [3.779, 9.558, 7.087], [6.098, 9.871, 4.357], [8.525, 7.275, 4.44], [2.204, 9.922, 3.989], [5.232, 4.753, 0.554], [5.589, 3.872, 8.257]]}}, "run_times": ["melt and quench on the learned potential PET-MAD-S 1.6 (with VASP's single points, to correct its pressure), 6 runs (97 atoms): 4,344 to 6,273 s each on 4 vCPUs (AMD EPYC).", "r²SCAN+rVV10 relaxation in VASP, 6 runs (97 atoms): 397 to 1,404 s each on 16 vCPUs (AMD EPYC, Intel Xeon).", "r²SCAN response to a field in VASP, 4 runs (97 atoms): 1,897 to 2,351 s each on 16 vCPUs (AMD EPYC).", "r²SCAN+rVV10 force constants in VASP, 4 runs (97 atoms): 559 to 736 s each on 16 vCPUs (AMD EPYC).", "r²SCAN+rVV10 elastic constants in VASP, 6 runs (97 atoms): 929 to 1,913 s each on 16 vCPUs (AMD EPYC).", "HSE06 levels in VASP, 4 runs (97 atoms): 288 to 474 s each on 16 vCPUs (AMD EPYC).", "r²SCAN optical spectrum in VASP, 4 runs (97 atoms): 570 to 1,049 s each on 16 vCPUs (AMD EPYC)."]}